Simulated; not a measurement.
{"formula": "KEuGeS4", "space_group": "P2_1", "property": "relaxed structure and ground state", "method": {"name": "revPBE+D3", "program": "dft", "in_general": "The crystal is relaxed with density functional theory in a plane-wave PAW code, using revPBE+D3, with spin. That is revPBE, a GGA functional, with the D3(BJ) correction for dispersion forces. DFT starts from a learned potential's guess (PET-MAD or PET-OMat) where that lies near the starting structure, and from the starting structure too where the guess goes far. A few collinear magnetic orders are tried wherever a moment survives, and the relaxation keeps the starting symmetry unless such an order lowers it. All this is at 0 K, for perfectly ordered crystals, without zero-point energy, spin–orbit coupling or a Hubbard U.", "caveats": ["The ground state's runs didn't search the filling of the open d or f shell, so a state of lower energy, perhaps with a gap, may have been missed."]}, "notes": ["Eu's 4f electrons are in the valence. Functionals often place such levels poorly, and we haven't tested revPBE+D3 on them."], "caution": "Some of these results are doubtful; see the notes after them.", "values": {"volume_Å3_per_atom": 24.76, "density_g_per_cm3": 3.75, "formation_energy_eV_per_atom": -1.211, "band_gap_eV": 0.0, "magnetic_order": "ferromagnetic", "net_spin_moment_μB_per_formula_unit": 6.1, "largest_atomic_spin_moment_μB": 6.39}, "structure": {"cell": {"a": 6.587, "b": 6.409, "c": 8.671, "beta": 108.74}, "sites": [["K", "2a", 0.2286, 0, 0.4363], ["Eu", "2a", 0.265, 0.9759, 0.9436], ["Ge", "2a", 0.2822, 0.5092, 0.1847], ["S", "2a", 0.079, 0.5487, 0.9265], ["S", "2a", 0.0903, 0.5131, 0.3493], ["S", "2a", 0.467, 0.2585, 0.7692], ["S", "2a", 0.4978, 0.2324, 0.2204]], "relaxed_in": "revPBE+D3", "starting_structure": "a measured one from the Crystallography Open Database", "before_relaxation": {"space_group": "P2_1", "cell": {"a": 6.51, "b": 6.649, "c": 8.603, "beta": 107.8}, "sites": [["K", "2a", 0.2329, 0, 0.4361], ["Eu", "2a", 0.2698, 0.9822, 0.9475], ["Ge", "2a", 0.2792, 0.5165, 0.1792], ["S", "2a", 0.0729, 0.5746, 0.927], ["S", "2a", 0.0792, 0.5187, 0.3411], ["S", "2a", 0.4741, 0.2554, 0.7753], ["S", "2a", 0.4843, 0.2459, 0.2084]]}}, "measured": ["Measured at 167 K: a = 6.510 Å, b = 6.649 Å, c = 8.603 Å and β = 107.80° (Evenson and Dorhout, Inorganic Chemistry, 2001; COD 4319635). The relaxed volume is 2.2% smaller. In the measured cell, the relaxed fractional coordinates put every atom within 0.13 Å of its measured place."], "notes_on_the_results": {"notes": ["Relaxed KEuGeS₄: space group P2_1, 14 atoms in the primitive cell, 24.76 Å³ per atom, 3.75 g/cm³", "Neighbours: K has 8 S at 3.16 to 3.45 Å. Eu has 8 S (7 at 2.86 to 2.98 and 1 at 3.86 Å) and 3 Ge (1 at 3.42, 1 at 3.51 and 1 at 3.63 Å) [1 more S at 4.13 Å]. Ge has 4 S at 2.19 to 2.24 Å [GeS₄ tetrahedron, angles 98 to 115°]. S1 has 1 Ge at 2.22 Å, 3 Eu (1 at 2.87, 1 at 2.98 and 1 at 3.86 Å) and 1 K at 3.16 Å. S2 has 1 Ge at 2.19 Å, 1 Eu at 2.86 Å and 3 K (1 at 3.22, 1 at 3.27 and 1 at 3.43 Å). S3 and S4 have 1 Ge at 2.23 to 2.24 Å, 2 Eu at 2.89 to 2.94 Å and 2 K at 3.26 to 3.45 Å. The shortest K–Ge distance is 3.79 Å.", "Formation energy: −1.211 eV per atom, from bcc K (space group Im-3m), bcc Eu (space group Im-3m, antiferromagnetic in revPBE+D3), Ge (space group Fd-3m) and orthorhombic S₈ (space group Fddd).", "A moment of about 6 μB marks Eu as trivalent, or nearly so. The real trivalent ion has no moment in its ground state, since its orbital moment, which is left out here, cancels its spin. Functionals also tend to put its one empty majority-spin 4f level too low, which can make a gap far too narrow.", "Magnetism: undecided, since the lowest states are too close to rank with confidence. One has opposed spins and no net moment, and the results here are for another, which is ferromagnetic, with a net moment of 6.10 μB per formula unit (μ₀M = 0.410 T). The moments within atomic spheres, whose radii are about 0.4 of each atom's shortest bond and so grow with it, are Eu 6.39, S1 −0.05, S2 −0.03, S3 −0.09, S4 −0.09 μB.", "This is the lowest state found from ten collinear starts. On the structure relaxed from parallel spins, rougher runs with fewer k-points give the states these energies in meV per Eu, by the share of Eu–Eu pairs that are opposed: parallel, 0; none at 4.34 Å, none at 5.06 Å, none at 6.59 Å and all at 8.02 Å, +2.3; none at 4.34 Å, all at 5.06 Å, all at 6.59 Å and none at 8.02 Å, +7.0; none at 4.34 Å, all at 5.06 Å, all at 6.59 Å and all at 8.02 Å, +8.7; all at 4.34 Å, all at 5.06 Å, none at 6.59 Å and none at 8.02 Å, +9.1. With the full k-points, and relaxed only where that promised a gain, the best other state lies 2.4 meV per Eu higher. The list leaves out further states, from +9.3 up.", "Band gap (revPBE+D3): none, so it is a metal. The density of states at the Fermi level, averaged over about 0.1 eV, is 0.94 per eV per atom. Its spin polarisation is 86%, in favour of the majority spin. It isn't a half-metal: the minority spin has a gap of 2.31 eV, but the Fermi level lies 0.15 eV below it."], "on_the_method": {"caveats": ["A moment of about 6 μB marks Eu as trivalent, or nearly so. The real trivalent ion has no moment in its ground state, since its orbital moment, which is left out here, cancels its spin. Functionals also tend to put its one empty majority-spin 4f level too low, which can make a gap far too narrow."]}}, "run_times": {"this_calculation": ["revPBE+D3 single point, 3 runs (14 atoms, spin-polarised): from 45 s (24 k-points) to 98 s (96 k-points, light settings) on 4 vCPUs (Intel Xeon), summing to 3.9 min.", "revPBE+D3 single point, 12 runs (spin-polarised): from 18 s (28 atoms, 48 k-points, light settings) to 2.2 min (28 atoms, 120 k-points) on 16 vCPUs, summing to 8.8 min.", "revPBE+D3 relaxation (14 atoms, 96 k-points, spin-polarised, 8 steps): 3.1 min on 16 vCPUs (AMD EPYC).", "revPBE+D3 single point with band energies, 3 runs (14 atoms, 240 k-points, spin-polarised): from 56 s (bands at 36 k-points) to 88 s (bands at 216 k-points) on 16 vCPUs (AMD EPYC), summing to 3.5 min.", "s-dftd3, D3 dispersion energies at several volumes (14 atoms): 1 s on 4 vCPUs (AMD EPYC).", "Together these used 4.4 vCPU-hours."]}}